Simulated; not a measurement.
{"formula": "BaAg2ZnAl", "space_group": "Imm2", "property": "relaxed structure and formation energy", "method": {"name": "r²SCAN", "program": "dft", "known_error": "On alloys and other crystals with few anions or none in our tests, it missed measured formation enthalpies by 0.05 eV per atom and volumes by 1.5% on average. Its competing phases and elements may have used any of our builds. Put on one zero, their energies agreed within 0.13 meV per atom in nine of ten, but about one magnetic run in fifty ended in another state."}, "notes": ["A learned potential took the relaxation's first steps, and DFT finished it. No distortion of lower symmetry was looked for, except any that an order of spins or orbitals brings, so the crystal may be unstable against one.", "The hull is built from a list of measured and predicted phases of these elements, in the same method. Most of those were relaxed by a learned potential and then loosely by DFT, which in a few left the potential's cell as it was.", "In our tests the cohesive energies of 22 transition metals missed by 0.4 eV per atom on average, and a compound carries its elements' errors in proportion.", "The states at the Fermi level are averaged over about 0.1 eV.", "A label such as Ag1 counts that element's sites, in the structure's order.", "The formation energy is relative to bcc Ba, fcc Ag, hcp Zn and fcc Al.", "Our list of phases has no other structure of this formula, so none was compared."], "structure": {"cell": {"a": 4.511, "b": 4.596, "c": 11.337}, "sites": [["Ba", "2a", 0, 0, 0], ["Ag", "2a", 0, 0, 0.3819], ["Ag", "2b", 0, 0.5, 0.2433], ["Zn", "2a", 0, 0, 0.6255], ["Al", "2b", 0, 0.5, 0.7484]], "relaxed_in": "r²SCAN", "before_relaxation": {"source": "a calculated one from the Alexandria database", "space_group": "Imm2", "cell": {"a": 4.499, "b": 4.651, "c": 11.533}, "sites": [["Ba", "2a", 0, 0, 0], ["Ag", "2a", 0, 0, 0.3822], ["Ag", "2b", 0, 0.5, 0.2437], ["Zn", "2a", 0, 0, 0.6224], ["Al", "2b", 0, 0.5, 0.7482]]}}, "values": {"formation_energy_eV_per_atom": -0.196, "energy_above_hull_meV_per_atom": 91, "cohesive_energy_eV_per_atom": 2.76, "band_gap_eV": 0.0, "states_at_fermi_level_per_eV_per_atom": 0.47, "unenhanced_sommerfeld_coefficient_mJ_per_K2_per_mol_of_atoms": 1.1, "density_g_per_cm3": 6.29, "volume_Å3_per_atom": 23.51, "magnetic_order": "none", "dimensions_of_bonding": 3, "is_polar": true, "nearest_neighbours_Å": {"Ag–Zn": 2.62, "Zn–Al": 2.69, "Ag–Al": 2.72, "Ba–Ag": 3.49}, "neighbours": {"Ba": "8 Ag (4 at 3.49, 2 at 3.59 and 2 at 3.68 Å), 4 Zn at 3.52 Å and 4 Al (2 at 3.61 and 2 at 3.66 Å)", "Ag1": "2 Al at 2.72 Å, 1 Zn at 2.76 Å, 2 Ag at 2.78 Å and 4 Ba at 3.49 Å", "Ag2": "2 Zn at 2.62 Å, 2 Ag at 2.78 Å, 4 Al at 3.22 Å and 4 Ba (2 at 3.59 and 2 at 3.68 Å) [distorted cuboctahedron]", "Zn": "3 Ag (2 at 2.62 and 1 at 2.76 Å), 2 Al at 2.69 Å and 4 Ba at 3.52 Å", "Al": "2 Zn at 2.69 Å, 6 Ag (2 at 2.72 and 4 at 3.22 Å) and 4 Ba (2 at 3.61 and 2 at 3.66 Å) [distorted cuboctahedron]"}, "lowest_mixture_of_other_formulas": [{"formula": "BaAg3Al2", "space_group": "Cmcm", "share_of_atoms": 0.533, "formation_energy_eV_per_atom": -0.292, "structure_is_from": "OQMD"}, {"formula": "Ba2Zn9Al", "space_group": "C2", "share_of_atoms": 0.267, "formation_energy_eV_per_atom": -0.272, "structure_is_from": "our own calculations"}, {"formula": "BaAg2", "space_group": "P6/mmm", "share_of_atoms": 0.2, "formation_energy_eV_per_atom": -0.291, "structure_is_from": "the Materials Project"}], "energy_above_that_mixture_meV_per_atom": 91}, "notes_on_the_results": {"notes": ["The BaAg₂ in the mixture lies 7 meV per atom below a measured form, which is in space group Imma (COD 2009180).", "No lower state came from starting with parallel spins."]}, "run_times": {"relaxation_and_ground_state": ["The learned potential PET-MAD, first guess at the structure, which DFT may not use (5 atoms): 17 s on 4 vCPUs (AMD EPYC).", "r²SCAN single point, 5 runs (5 atoms): from 17 s (256 k-points, light settings) to 39 s (864 k-points) on 4 vCPUs (Intel Xeon), summing to 2.5 min.", "r²SCAN relaxation (5 atoms, 320 k-points, 5 steps): 40 s on 4 vCPUs (Intel Xeon).", "r²SCAN single point with band energies (5 atoms, 432 k-points, bands at 326 k-points): 92 s on 4 vCPUs (Intel Xeon).", "Together these used 20 vCPU-minutes."]}}